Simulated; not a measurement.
{"formula": "La2Ag3Ga", "space_group": "Pmm2", "property": "surface energy and work function", "of": {"face": "(0 1 0)", "terminations": ["LaAg2, with LaAgGa at 2.35 Å beneath it as cut", "LaAgGa, with LaAg2 at 2.34 Å beneath it as cut"]}, "method": {"name": "r²SCAN on a slab", "program": "dft", "known_error": "In our r²SCAN tests, work functions were 0.2 eV too low on average and up to 0.7 (37 faces of 16 crystals), and five elements' mean surface energies within 21% of measurement; compounds' are untested."}, "notes": ["The surface stress is rough: in our test on one face of a metal, it went from 0.8 to 1.9 N/m with the mesh and the thickness.", "The cut breaks 19.3 La–Ag (3.28 to 3.32 Å), 6.4 La–Ga (3.30 Å), 3.2 Ag–Ag (2.79 Å) and 3.2 Ag–Ga (2.68 Å) bonds per nm², for the two new faces together.", "The slab's two sides differ, so its energy and stress are their means, and any pair of numbers is in the order of the terminations.", "The slab is bare and stoichiometric. A learned potential (PET-OMat) chose its cut and starting positions, from which r²SCAN relaxed it, with its middle held. A reconstruction may have been missed, and no other thickness was tried."], "values": {"mean_surface_energy_J_per_m2": 1.1, "work_function_eV": [3.48, 3.5], "mean_tensile_surface_stress_averaged_over_directions_N_per_m": 1.1, "outer_atoms_move_out_from_slab_middle_A": [{"La": -0.23, "Ag": 0.03}, {"La": -0.09, "Ag": 0.03, "Ga": 0.04}]}, "structure": {"cell": {"a": 3.733, "b": 4.691, "c": 8.334}, "sites": [["La", "1a", 0, 0, 0], ["La", "1b", 0, 0.5, 0.4938], ["Ag", "1c", 0.5, 0, 0.3229], ["Ag", "1c", 0.5, 0, 0.659], ["Ag", "1d", 0.5, 0.5, 0.8402], ["Ga", "1d", 0.5, 0.5, 0.1669]], "relaxed_in": "r²SCAN", "starting_structure": "a calculated one from the Alexandria database", "slab": {"atoms": 18, "thickness_A": 14.1, "surface_cell": {"a": 3.73, "b": 8.33, "gamma": 90.0}}}, "ground_state": {"method": "r²SCAN", "program": "dft", "energy_above_hull_meV_per_atom": 23, "magnetic_order": "none"}, "notes_on_the_results": {"notes": ["Another cut of this face gives 1.18 J/m²."]}, "run_times": {"this_property": ["The learned potential PET-OMat, first guess at the structure, which DFT may not use (6 atoms): 8 s on 4 vCPUs (Intel Xeon).", "The learned potential PET-OMat, screening and relaxations of candidate slabs, 3 runs (at most 112 atoms): from 40 s (1 face) to 2.7 min (12 faces) on 16 vCPUs, summing to 4.0 min.", "r²SCAN relaxation in a fixed cell, 5 runs (cell with vacuum): from 26 s (18 atoms, 50 k-points, 4 steps) to 2.2 min (30 atoms, 28 k-points, 6 steps) on 16 vCPUs, summing to 6.1 min.", "r²SCAN single point, 9 runs: from 15 s (6 atoms, 1,440 k-points) to 1.9 min (36 atoms, 60 k-points, cell with vacuum) on 16 vCPUs, summing to 6.4 min.", "Together these used 4.4 vCPU-hours.", "These runs were for 5 cuts of its faces together."]}}